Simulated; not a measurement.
{"formula": "C6H4Cl2CuN2S", "space_group": "P2_1/m", "property": "phonon spectrum", "method": {"name": "harmonic phonons by finite displacements in r²SCAN+rVV10", "program": "The DFT code for the forces and phonopy 4.13 for the interpolation, with our own scripts for the force constants and sums", "known_error": "In our tests of r²SCAN on magnetic insulators, mostly with a U, the highest optical frequency at Γ, without any longitudinal shift, was typically 1% from the measured one and at worst 35% (17 crystals), and the entropy, which lacks the spins' part, up to 22% too low (4)."}, "notes": ["The force constants are from frozen waves at 8 distinct wavevectors, on a superlattice that is at least 7 Å across.", "The LO–TO splitting is from Born charges and ε∞ found by perturbation theory with PBEsol+U, on the crystal as relaxed in PBEsol+U, with a U of 7 eV on Cu, so the longitudinal modes and the highest frequency are less sure than the rest.", "The sums over the modes are given whether or not the crystal survives to each temperature, and leave out anharmonicity, thermal expansion and the spins' part.", "An instability between the calculated wavevectors could be missed, as could a weak one to a uniform strain.", "The Debye temperature is that of a Debye spectrum with the same mean frequency, and can lie far from the usual one, which rests on the sound waves.", "Wavevectors q are in the reciprocal axes of the conventional cell.", "The remaining notes are on the crystal's structure and ground state.", "r²SCAN binds monovalent Cu in halides too weakly against divalent Cu and the metal, by 0.3 to 0.5 eV for each Cu atom in our tests against measurement. So it makes the real CuCl, CuBr and CuI unstable, and halides with less Cu too stable.", "Without a U, the gap in r²SCAN+rVV10 of a compound with moments on an open d shell can be several times too narrow.", "r²SCAN+rVV10 can choose the wrong magnetic order, or give one to a crystal that really has none."], "caution": "Some of these results are doubtful; see the notes after them.", "structure": {"cell": {"a": 3.681, "b": 12.391, "c": 8.694, "beta": 98.87}, "sites": [["Cu", "2a", 0, 0, 0], ["C", "4f", 0.0033, 0.1342, 0.6321], ["C", "4f", 0.0316, 0.692, 0.2315], ["C", "4f", 0.0471, 0.1928, 0.5026], ["N", "4f", 0.0638, 0.6516, 0.0898], ["H", "4f", -0.0015, 0.0471, 0.6329], ["H", "4f", 0.083, 0.1511, 0.3965], ["S", "2e", 0.9037, 0.25, 0.0304], ["Cl", "4f", 0.4642, 0.0607, 0.1831]], "relaxed_in": "r²SCAN+rVV10", "starting_structure": "a measured one from the Crystallography Open Database"}, "values": {"has_imaginary_modes": null, "highest_frequency_cm-1": 3233, "optical_frequencies_at_gamma_cm-1": [30, 55, 59, 62, 77, 86, 93, 95, 104, 112, 115, 128, 134, 135, 136, 146, 161, 168, 171, 173, 184, 192, 196, 218, 240, 243, 251, 297, 304, 305, 308, 418, 421, 421, 426, 503, 507, 525, 530, 550, 550, 607, 608, 675, 675, 744, 752, 770, 772, 847, 853, 867, 871, 885, 887, 910, 915, 939, 940, 963, 966, 1005, 1008, 1024, 1030, 1161, 1163, 1181, 1188, 1264, 1272, 1310, 1311, 1357, 1358, 1396, 1397, 1465, 1467, 1507, 1509, 1566, 1568, 1624, 1627, 3173, 3173, 3182, 3182, 3231, 3231, 3232, 3233], "frequencies_at_zone_boundary_cm-1": {"q = (0, 1/2, 0)": [17, 17, 32, 32, 57, 57, 74, 74, 91, 91, 99, 99, 111, 111, 121, 121, 135, 135, 151, 151, 172, 172, 187, 187, 195, 195, 230, 230, 247, 247, 303, 303, 305, 305, 420, 420, 426, 426, 505, 505, 527, 527, 551, 551, 608, 608, 675, 675, 748, 748, 772, 772, 850, 850, 869, 869, 888, 888, 912, 912, 940, 940, 965, 965, 1007, 1007, 1027, 1027, 1162, 1162, 1184, 1184, 1268, 1268, 1311, 1311, 1358, 1358, 1396, 1396, 1466, 1466, 1508, 1508, 1567, 1567, 1626, 1626, 3173, 3173, 3182, 3182, 3231, 3231, 3233, 3233], "q = (0, 0, 1/2)": [20, 27, 43, 49, 56, 57, 62, 78, 86, 89, 90, 97, 104, 117, 127, 131, 134, 144, 148, 163, 166, 170, 171, 183, 191, 200, 218, 240, 244, 251, 299, 304, 307, 309, 418, 421, 423, 423, 503, 504, 527, 528, 550, 551, 607, 610, 674, 675, 744, 753, 770, 772, 847, 853, 867, 873, 886, 887, 910, 915, 937, 938, 963, 966, 1005, 1008, 1023, 1031, 1162, 1162, 1180, 1188, 1264, 1272, 1311, 1313, 1357, 1359, 1397, 1397, 1464, 1467, 1508, 1508, 1567, 1568, 1626, 1626, 3173, 3173, 3182, 3182, 3231, 3232, 3232, 3233], "q = (0, 1/2, 1/2)": [26, 26, 41, 41, 60, 60, 80, 80, 86, 86, 96, 96, 111, 111, 120, 120, 134, 134, 152, 152, 171, 171, 185, 185, 197, 197, 227, 227, 249, 249, 303, 303, 306, 306, 420, 420, 424, 424, 503, 503, 527, 527, 550, 550, 609, 609, 675, 675, 748, 748, 772, 772, 850, 850, 870, 870, 888, 888, 912, 912, 938, 938, 965, 965, 1007, 1007, 1027, 1027, 1163, 1163, 1183, 1183, 1268, 1268, 1312, 1312, 1358, 1358, 1397, 1397, 1465, 1465, 1508, 1508, 1567, 1567, 1627, 1627, 3173, 3173, 3182, 3182, 3231, 3231, 3233, 3233], "q = (1/2, 0, 0)": [65, 68, 68, 70, 77, 90, 90, 92, 111, 112, 115, 122, 127, 131, 137, 142, 146, 159, 163, 166, 172, 172, 189, 197, 205, 211, 216, 248, 252, 254, 304, 308, 309, 322, 419, 420, 421, 431, 501, 502, 531, 535, 554, 555, 605, 608, 672, 673, 752, 768, 774, 778, 853, 866, 867, 869, 881, 885, 905, 909, 936, 938, 967, 973, 1007, 1012, 1021, 1028, 1159, 1160, 1179, 1186, 1262, 1270, 1307, 1308, 1356, 1357, 1395, 1396, 1462, 1466, 1504, 1506, 1563, 1565, 1623, 1626, 3172, 3173, 3182, 3182, 3230, 3231, 3232, 3232], "q = (1/2, 0, 1/2)": [66, 70, 72, 72, 83, 86, 88, 102, 105, 107, 112, 114, 125, 135, 141, 143, 148, 157, 165, 167, 168, 178, 187, 201, 203, 210, 213, 249, 251, 255, 305, 308, 309, 317, 417, 422, 425, 427, 499, 501, 533, 536, 553, 555, 606, 609, 671, 672, 752, 769, 775, 777, 853, 866, 866, 871, 881, 885, 905, 909, 936, 937, 967, 973, 1007, 1012, 1021, 1028, 1159, 1160, 1179, 1186, 1262, 1270, 1308, 1310, 1356, 1357, 1395, 1396, 1462, 1466, 1504, 1506, 1563, 1565, 1623, 1626, 3172, 3173, 3182, 3182, 3230, 3231, 3232, 3232], "q = (1/2, 1/2, 0)": [71, 71, 72, 72, 86, 86, 92, 92, 105, 105, 118, 118, 128, 128, 142, 142, 154, 154, 161, 161, 171, 171, 192, 192, 209, 209, 229, 229, 257, 257, 308, 308, 314, 314, 420, 420, 426, 426, 502, 502, 533, 533, 555, 555, 607, 607, 672, 672, 759, 759, 777, 777, 860, 860, 868, 868, 883, 883, 907, 907, 937, 937, 970, 970, 1010, 1010, 1025, 1025, 1160, 1160, 1182, 1182, 1266, 1266, 1308, 1308, 1356, 1356, 1395, 1395, 1464, 1464, 1505, 1505, 1564, 1564, 1625, 1625, 3173, 3173, 3182, 3182, 3231, 3231, 3232, 3232], "q = (1/2, 1/2, 1/2)": [72, 72, 74, 74, 83, 83, 95, 95, 108, 108, 111, 111, 127, 127, 141, 141, 154, 154, 164, 164, 174, 174, 192, 192, 208, 208, 228, 228, 257, 257, 308, 308, 312, 312, 420, 420, 426, 426, 500, 500, 534, 534, 554, 554, 607, 607, 672, 672, 759, 759, 777, 777, 860, 860, 868, 868, 883, 883, 907, 907, 937, 937, 970, 970, 1010, 1010, 1025, 1025, 1160, 1160, 1182, 1182, 1266, 1266, 1309, 1309, 1356, 1356, 1396, 1396, 1464, 1464, 1505, 1505, 1564, 1564, 1624, 1624, 3173, 3173, 3182, 3182, 3231, 3231, 3232, 3232]}, "dispersion_cm-1": {"(ζ, 0, 0)": {"ζ = 0": [0, 0, 0, 30, 59, 62, 66, 77, 86, 93, 95, 112, 114, 115, 128, 134, 135, "…", 3182, 3231, 3231, 3232, 3233], "ζ = 1/4*": [31, 35, 62, 65, 75, 79, 82, 88, 88, 104, 104, 116, 123, 130, 131, "…", 3182, 3230, 3231, 3232, 3233], "ζ = 1/2": [65, 68, 68, 70, 77, 90, 90, 92, 111, 112, 115, 122, 127, 131, 137, "…", 3182, 3230, 3231, 3232, 3232]}, "(0, ζ, 0)": {"ζ = 0": [0, 0, 0, 30, 55, 59, 62, 77, 88, 93, 95, 104, 112, 115, 128, 134, 135, "…", 3182, 3231, 3231, 3232, 3233], "ζ = 1/4*": [8, 16, 26, 35, 54, 55, 60, 81, 90, 91, 100, 102, 112, 115, 119, "…", 3182, 3231, 3231, 3232, 3233], "ζ = 1/2": [17, 17, 32, 32, 57, 57, 73, 73, 91, 91, 99, 99, 111, 111, 121, 121, 135, 135, 151, 151, 172, 172, 187, 187, 195, 195, 230, 230, 247, 247, "…", 1626, 1626, 3173, 3173, 3182, 3182, 3231, 3231, 3233, 3233]}, "(0, 0, ζ)": {"ζ = 0": [0, 0, 0, 30, 55, 59, 62, 77, 86, 93, 95, 105, 112, 115, 128, 134, 135, "…", 3183, 3231, 3231, 3232, 3233], "ζ = 1/4*": [15, 20, 32, 36, 54, 60, 61, 78, 87, 91, 93, 99, 108, 116, 128, "…", 3183, 3231, 3231, 3232, 3233], "ζ = 1/2": [20, 27, 43, 49, 56, 57, 62, 78, 86, 89, 90, 97, 104, 117, 127, "…", 3182, 3231, 3231, 3232, 3233]}}, "density_of_states": {"bin_width_cm-1": 200, "percent_of_modes": [26, 10, 10, 8, 12, 8, 8, 6, 2, 0, 0, 0, 0, 0, 0, 4, 4]}, "mean_frequency_cm-1": 876, "mean_frequency_by_element_cm-1": {"Cu": 169, "C": 861, "N": 683, "H": 1656, "S": 358, "Cl": 163}, "debye_temperature_of_the_mean_frequency_K": 1680, "widest_gap_cm-1": 1545, "branch_groups": [{"branches": 30, "range_cm-1": [0, 258], "kinetic_energy_percent": {"Cl": 36, "C": 27, "Cu": 17, "S": 11}}, {"branches": 4, "range_cm-1": [297, 322], "kinetic_energy_percent": {"N": 34, "Cl": 27, "Cu": 25, "C": 11}}, {"branches": 4, "range_cm-1": [417, 431], "kinetic_energy_percent": {"C": 52, "N": 17, "H": 16, "S": 14}}, {"branches": 2, "range_cm-1": [499, 507], "kinetic_energy_percent": {"C": 54, "S": 38}}, {"branches": 2, "range_cm-1": [525, 536], "kinetic_energy_percent": {"N": 53, "C": 29, "H": 11}}, {"branches": 2, "range_cm-1": [550, 555], "kinetic_energy_percent": {"C": 66, "H": 21, "N": 13}}, {"branches": 2, "range_cm-1": [605, 610], "kinetic_energy_percent": {"C": 72, "N": 18}}, {"branches": 2, "range_cm-1": [671, 676], "kinetic_energy_percent": {"C": 64, "S": 22}}, {"branches": 4, "range_cm-1": [744, 778], "kinetic_energy_percent": {"C": 51, "H": 47}}, {"branches": 4, "range_cm-1": [847, 873], "kinetic_energy_percent": {"C": 37, "H": 32, "N": 31}}, {"branches": 2, "range_cm-1": [881, 891], "kinetic_energy_percent": {"N": 56, "C": 25, "S": 14}}, {"branches": 2, "range_cm-1": [905, 915], "kinetic_energy_percent": {"N": 76, "S": 11, "C": 11}}, {"branches": 2, "range_cm-1": [936, 941], "kinetic_energy_percent": {"C": 44, "N": 42}}, {"branches": 2, "range_cm-1": [963, 973], "kinetic_energy_percent": {"H": 74, "C": 26}}, {"branches": 2, "range_cm-1": [1005, 1012], "kinetic_energy_percent": {"H": 73, "C": 26}}, {"branches": 2, "range_cm-1": [1021, 1031], "kinetic_energy_percent": {"C": 58, "H": 41}}, {"branches": 2, "range_cm-1": [1159, 1163], "kinetic_energy_percent": {"H": 66, "C": 30}}, {"branches": 2, "range_cm-1": [1179, 1188], "kinetic_energy_percent": {"H": 81, "C": 14}}, {"branches": 2, "range_cm-1": [1262, 1272], "kinetic_energy_percent": {"C": 49, "H": 39, "N": 12}}, {"branches": 2, "range_cm-1": [1307, 1313], "kinetic_energy_percent": {"C": 56, "N": 24, "H": 19}}, {"branches": 2, "range_cm-1": [1356, 1359], "kinetic_energy_percent": {"C": 43, "H": 39, "N": 18}}, {"branches": 2, "range_cm-1": [1395, 1397], "kinetic_energy_percent": {"C": 86, "H": 12}}, {"branches": 2, "range_cm-1": [1462, 1467], "kinetic_energy_percent": {"C": 67, "H": 32}}, {"branches": 2, "range_cm-1": [1504, 1509], "kinetic_energy_percent": {"C": 71, "H": 25}}, {"branches": 2, "range_cm-1": [1563, 1568], "kinetic_energy_percent": {"C": 88, "H": 11}}, {"branches": 2, "range_cm-1": [1623, 1627], "kinetic_energy_percent": {"C": 88, "H": 12}}, {"branches": 2, "range_cm-1": [3172, 3173], "kinetic_energy_percent": {"H": 92}}, {"branches": 2, "range_cm-1": [3181, 3183], "kinetic_energy_percent": {"H": 92}}, {"branches": 4, "range_cm-1": [3230, 3233], "kinetic_energy_percent": {"H": 92}}], "zero_point_energy_meV_per_atom": 162.9, "vibrational_free_energy_meV_per_atom": {"50 K": 163, "100 K": 161, "200 K": 153, "298 K": 141, "600 K": 78, "1000 K": -47}, "vibrational_entropy_J_per_K_mol_atoms": {"50 K": 1.7, "100 K": 4.8, "200 K": 10.1, "298 K": 14.4, "600 K": 24.9, "1000 K": 34.8}, "isochoric_heat_capacity_J_per_K_mol_atoms": {"50 K": 3.0, "100 K": 6.0, "200 K": 9.5, "298 K": 12.2, "600 K": 17.8, "1000 K": 21.0}, "isochoric_specific_heat_at_298_K_J_per_g_K": 0.72, "mean_on_site_force_constant_N_per_m": {"Cu": 141, "C": 784, "N": 499, "H": 231, "S": 395, "Cl": 67}, "rms_displacement_along_one_axis_at_298_K_Å": null, "rms_displacement_along_one_axis_at_0_K_Å": null, "rms_displacement_by_axis_at_298_K_Å": null}, "ground_state": {"method": "r²SCAN+rVV10", "program": "dft", "energy_above_hull_meV_per_atom": 264, "magnetic_order": "antiferromagnetic"}, "notes_on_the_results": {"notes": ["No mode is imaginary at the wavevectors that were calculated. Between them the interpolation dips to 7i cm⁻¹ in a few modes, which is probably its own error.", "The mode of 17 cm⁻¹ at q = (0, 1/2, 0) is within the calculation's noise of zero, and so might be imaginary.", "The optical frequencies at Γ are without the shift of the longitudinal modes, which takes none above the highest.", "The zone's boundary is listed only where a wave doubles the cell. The softest mode there has 29% of its kinetic energy on Cu, 28% on Cl, 21% on C, 10% on N and 10% on S, and moves the atoms mostly along a. H moves furthest.", "The displacements are unsettled and may be far off, and the sums at 50 to 200 K are less sure than the rest, since they rest on the longest waves, which the interpolation makes too soft.", "The forces are those of its calculated antiferromagnetic order at 0 K.", "The dispersion's lines are in the reciprocal axes of the conventional cell, and run from Γ up to the wave that doubles the primitive cell. A point with * is interpolated, which is least sure for the lowest branches, and can make a real mode imaginary. At ζ = 0 the longitudinal modes have their shift for that direction. On a superlattice under 10 Å across, a low mode with * can be off by half or more, as one was in our test of HfVGe. Here the interpolation may well make the lowest modes too soft. Only the lowest and the highest modes are listed, and … stands for the rest."]}, "run_times": {"this_property": ["r²SCAN+rVV10 single point, 227 runs (spin-polarised): from 17 s (32 atoms, 64 k-points) to 3.0 min (64 atoms, 32 k-points) on 16 vCPUs, summing to 3.2 h.", "PBEsol+U single point, 2 runs (32 atoms, 24 k-points, spin-polarised): 8 to 11 s each on 16 vCPUs (AMD EPYC).", "PBEsol+U search for the lowest filling of the orbitals (32 atoms, 8 k-points, spin-polarised, light settings): 11 s on 4 vCPUs (AMD EPYC).", "PBEsol+U relaxation, 3 runs (32 atoms, spin-polarised): from 14 s (20 k-points, 2 steps) to 53 s (24 k-points, 15 steps) on 16 vCPUs, summing to 93 s.", "PBEsol+U single point with band energies, 2 runs (32 atoms, 84 k-points, spin-polarised): 27 s (bands at 69 k-points) and 40 s (bands at 117 k-points) on 16 vCPUs (AMD EPYC).", "PBEsol+U DFPT permittivity and Born charges with their ground state (32 atoms, 56 k-points, further k-points of its own for the field's response, spin-polarised): 1.7 min on 16 vCPUs (AMD EPYC).", "phonopy, phonon spectrum and thermal properties from given force constants (32 atoms): 11 s on 4 vCPUs (AMD EPYC).", "phonopy, phonon density of states from given force constants (32 atoms): 4 s on 4 vCPUs (AMD EPYC).", "phonopy, phonon dispersion from given force constants (32 atoms): 2 s on 4 vCPUs (AMD EPYC).", "Together these used 53 vCPU-hours."]}}